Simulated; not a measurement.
{"property": "how strain changes a hop's barrier", "host": "zircon-type HfSiO4", "formula": "HfSiO4", "defect": "an interstitial As", "symbol": "As_i", "method": "Plane-wave PAW DFT, in a supercell of 180 sites with one k-point away from Γ, Gaussian smearing of 0.01 eV and no symmetry, at 0 K and without vibrations, dispersion or spin–orbit coupling. The starts are the lowest form and the highest saddle of the lowest path for long-range travel that a search with elastic bands had found in r²SCAN, without strain and with an older build. r²SCAN relaxed the atoms to 0.005 eV/Å without strain, and to 0.01 at each strain of the series. The saddle, to twice those forces, came from a minimum-mode search that tested its curvature and order once but not its ends, and was mostly followed by relaxations across that mode and our own Newton steps along it. HSE06 and PBEsol each moved the atoms again, without strain. Each method has its own lattice and elastic constants, and its cutoff's middle is 570 eV in r²SCAN, 510 eV in HSE06 and 510 eV in PBEsol. Each relaxed cell was searched for lower electronic states. A strained one starts from the unstrained structure and magnetic order, so another form may come lower under strain. Dipoles come from the stress less the perfect supercell's, averaged over the defect's own symmetry. Charged formation energies have Kumagai and Oba's correction, with r²SCAN's static permittivity and its slope in the strain. Their dipoles take the band edge's own slope, in place of the program's estimated offset. A barrier is a plain difference of energies.", "known_error": "This kind missed its check against measurements. The main methods missed five measured migration volumes, all small, by 93% of their mean size on average. Only one was in a host with a gap, germanium, where r²SCAN has the right sign but over twice the size. No saddle's anisotropy was checked. A migration volume can depend on the supercell's size, mostly in oxides and Ge. In r²SCAN a larger supercell changed 13 of 77 migration volumes by over 10% and 0.5 Å³, with a median of 19% among those. Ten of them were among the 32 in oxides, and two among the five in Ge.", "definitions": "Strain and stress are positive in tension. The conventional cell's a lies along x and its b in the plane of x and y, and tensors are listed as xx, yy, zz, yz, xz and xy. The elastic dipole is minus the formation energy's slope in the strain, with the atoms' chemical potentials fixed. The relaxation volume is that energy's slope in the pressure, where 1 Å³ is 6.24 meV/GPa. It's the crystal's change of volume at a fixed number of sites. An atom's listed neighbours are only its nearest, and may leave out bonds that are over about a tenth longer. A charged defect's values depend on where its electrons go, and have the Fermi level tied to the valence band's top unless they name the conduction band. Where a strain splits either edge, dipoles and slopes take its mean. The barrier is the saddle's energy over the lowest form's, which needn't lie beside it, and leaves out the defect's formation. The migration dipole is the saddle's less the mean over the lowest form's orientations, and a positive migration volume means that pressure raises the barrier. Under biaxial strain the crystal is a film on the named plane with a free face, and under uniaxial stress a bar along the named direction with free sides, both by linear elasticity. Slopes are for the printed orientation under each equivalent plane or direction. The series takes at each sign the one that lowers the energy most, as if the defect could turn, and does so for the form and the saddle separately, so it gives the easiest copy of this hop, which needn't be enough for long-range travel. The barrier's slopes hold only while a strain splits the lowest form's orientations by less than kT.", "notes": ["Another saddle on the path lay within 0.15 eV of this one, and could become the highest under strain.", "Another path's top lay within 0.15 eV of this saddle, and could come lower under strain.", "This charge needn't be the stable one at a given Fermi level."], "host_crystal": {"space_group": "I4_1/amd", "a_b_c_Å": {"r²SCAN": [6.581, 6.581, 5.971], "HSE06": [6.591, 6.591, 5.958], "PBEsol": [6.582, 6.582, 5.965]}, "volume_per_atom_Å3": {"r²SCAN": 10.78, "HSE06": 10.78, "PBEsol": 10.77}, "bulk_modulus_GPa": {"r²SCAN": 235, "HSE06": 231, "PBEsol": 226}, "elastic_constants_in_r²SCAN_GPa": {"C11": 448, "C12": 69, "C13": 156, "C33": 501, "C44": 117, "C66": 53}, "band_gap_eV": {"r²SCAN": 5.99, "HSE06": 7.24, "PBEsol": 5.37}, "gap_under_pressure_meV_per_GPa": {"r²SCAN": 24.8, "HSE06": 24.6, "PBEsol": 22.8}}, "lowest_form": {"charge": 3, "net_spin_μB": 0, "structure_in_r²SCAN": {"point_group_within_0.1_Å": "2", "in_words": "One As has 2 O at 1.75 Å and 2 O at 2.00 to 2.01 Å, and lies 0.73 Å from a site of Hf, which in the perfect crystal has 8 neighbours at a mean 2.19 Å. One Hf lies between the sites, with 2 O at 1.97 Å, 4 O at 2.15 to 2.17 Å, 1 As at 2.60 Å and 1 Si at 2.85 Å. The host's other largest moves are O by 0.40 Å and O by 0.39 Å.", "nearest_atoms_Å": ["As 0.92 0.92 -0.01", "Hf -0.92 -0.92 0.01", "O 0.59 2.60 0.38", "O 2.60 0.58 -0.38", "O 0.73 -1.89 0.48", "O -1.89 0.72 -0.48", "O 0.59 1.60 -1.86", "O 1.60 0.58 1.86", "O -2.77 -1.55 0.90", "O -1.56 -2.77 -0.90", "O -0.92 0.17 1.88", "O 0.17 -0.92 -1.87", "Si -2.94 -2.93 0.00"]}, "Bader_charges_and_volumes_in_r²SCAN": "As +1.93 e and 9.9 Å³; Hf +2.61 e and 9.5 Å³; the perfect host's Hf +2.81 e and 9.4 Å³; the perfect host's O -1.53 e and 13.1 Å³; the perfect host's Si +3.32 e and 2.8 Å³", "elastic_dipole_eV": {"r²SCAN": [28.9, 28.9, 14.0, -2.6, 2.6, -2.9], "HSE06": [28.7, 28.7, 13.9, -2.6, 2.6, -2.9], "PBEsol": [27.2, 27.2, 14.0, -2.3, 2.3, -2.7]}, "relaxation_volume_Å3": {"r²SCAN": 17.4, "HSE06": 17.7, "PBEsol": 17.1}, "relaxation_volume_with_the_Fermi_level_at_the_conduction_band_Å3": {"r²SCAN": 29.3, "HSE06": 29.5, "PBEsol": 28.1}}, "saddle": {"charge": 3, "net_spin_μB": 0, "structure_in_r²SCAN": {"point_group_within_0.1_Å": "1", "in_words": "One As lies between the sites, with 3 O at 1.83 to 1.89 Å and 1 O at 2.10 Å. The host's other largest moves are O by 0.80 Å, Si by 0.54 Å, O by 0.49 Å and O by 0.48 Å.", "nearest_atoms_Å": ["As 0.00 0.00 0.00", "O 0.44 1.77 -0.22", "O 1.14 0.12 1.44", "O 1.25 -0.53 -1.31", "O 0.13 -2.07 0.36", "Si 1.75 1.65 1.00", "O 3.00 1.35 2.68"]}, "Bader_charges_and_volumes_in_r²SCAN": "As +1.75 e and 10.1 Å³", "elastic_dipole_eV": {"r²SCAN": [27.2, 23.3, 17.6, 6.0, -1.4, 1.7], "HSE06": [27.7, 23.0, 18.6, 5.9, -1.4, 2.2], "PBEsol": [24.1, 22.6, 16.7, 5.9, -1.1, 1.1]}, "relaxation_volume_Å3": {"r²SCAN": 16.0, "HSE06": 16.6, "PBEsol": 15.4}, "relaxation_volume_with_the_Fermi_level_at_the_conduction_band_Å3": {"r²SCAN": 28.0, "HSE06": 28.4, "PBEsol": 26.4}}, "hop": {"largest_moves_between_its_ends": "Si by (0.6, -0.2, 0.6) Å", "barrier_eV": {"r²SCAN": 1.48, "HSE06": 1.49, "PBEsol": 1.22}, "migration_dipole_eV": {"r²SCAN": [-1.8, -5.6, 3.7, 6.0, -1.4, 1.7], "HSE06": [-1.0, -5.6, 4.7, 5.9, -1.4, 2.2], "PBEsol": [-3.1, -4.6, 2.8, 5.9, -1.1, 1.1]}, "migration_volume_Å3": {"r²SCAN": -1.4, "HSE06": -1.1, "PBEsol": -1.6}, "slopes_of_the_barrier": {"meV_per_%_of_biaxial_strain": {"(0 0 1)": {"r²SCAN": 96, "HSE06": 95, "PBEsol": 94}}, "meV_per_%_of_strain_under_uniaxial_stress": {"[1 0 0]": {"r²SCAN": 26, "HSE06": 21, "PBEsol": 36}, "[0 1 0]": {"r²SCAN": 65, "HSE06": 69, "PBEsol": 52}}}, "classical_rates_with_an_assumed_prefactor_of_1e13_per_s": {"at_400_°C": {"log10_of_hops_per_s": {"r²SCAN": 1.9, "HSE06": 1.9, "PBEsol": 3.9}, "factor_at_1_GPa_of_pressure": {"r²SCAN": 1.2, "HSE06": 1.1, "PBEsol": 1.2}, "range_of_the_methods_in_decades": 2.0}}}, "agreement_of_the_methods": "Each of the defect's volumes and slopes has 3 methods. Of the 8 that aren't close to zero, they agree on every sign, and their range is a median 7% of the largest size.", "series_in_r²SCAN": {"hydrostatic_pressure": {"volume_change_%": [-1.5, 0.0, 1.5], "pressure_GPa": [3.67, 0.0, -3.39], "lowest_form": {"mean_distance_from_As_to_its_2_nearest_O_Å": [1.747, 1.755, 1.762]}, "saddle": {"mean_distance_from_As_to_its_3_nearest_O_Å": [1.851, 1.855, 1.857]}, "barrier_eV": [1.445, 1.477, 1.504]}, "biaxial_strain_on_(0 0 1)": {"strain_%": [-2.0, -1.0, 0.0, 1.0, 2.0], "stress_GPa": [-9.27, -4.41, 0.0, 3.98, 7.53], "volume_change_per_unit_strain": 1.38, "lowest_form": {"mean_distance_from_As_to_its_2_nearest_O_Å": [1.732, 1.743, 1.755, 1.766, 1.778]}, "saddle": {"mean_distance_from_As_to_its_3_nearest_O_Å": [1.843, 1.849, 1.855, 1.86, 1.867]}, "barrier_eV": [1.256, 1.374, 1.477, 1.566, 1.642]}, "uniaxial_stress_along_[1 0 0]_unless_another_is_named": {"strain_%": [-1.0, 0.0, 1.0], "stress_GPa": [-4.13, 0.0, 3.83], "volume_change_per_unit_strain": 0.65, "lowest_form": {"mean_distance_from_As_to_its_2_nearest_O_Å": [1.749, 1.755, 1.76]}, "saddle": {"direction": ["[0 1 0]", null, "[1 0 0]"], "mean_distance_from_As_to_its_3_nearest_O_Å": [1.852, 1.855, 1.857]}, "barrier_eV": [1.411, 1.477, 1.495]}}, "run_times": ["r²SCAN relaxation and search for lower states of the perfect supercell, in the DFT code (180 atoms): 201 s on 16 vCPUs (AMD EPYC).", "r²SCAN relaxation and search for lower states, in the DFT code (181 atoms): 380 s on 16 vCPUs (Intel Xeon).", "r²SCAN relaxations and searches for lower states under strain of the perfect supercell, in the DFT code, 4 runs (180 atoms): 239 to 641 s each on 16 vCPUs (AMD EPYC).", "r²SCAN relaxations and searches for lower states under strain, in the DFT code (181 atoms): 2,180 s on 16 vCPUs (AMD EPYC 9755).", "r²SCAN saddle search and search for lower states, in the DFT code (181 atoms): 1,002 s on 16 vCPUs (Intel Xeon).", "r²SCAN saddle searches and searches for lower states under strain, in the DFT code (181 atoms): 2,846 s on 16 vCPUs (Intel Xeon).", "HSE06 relaxation and search for lower states of the perfect supercell, in the DFT code (180 atoms): 38 s on one H200.", "HSE06 relaxation and search for lower states, in the DFT code (181 atoms): 43 s on one H100.", "HSE06 saddle search and search for lower states, in the DFT code (181 atoms): 52 s on one H100.", "PBEsol relaxation and search for lower states of the perfect supercell, in the DFT code (180 atoms): 111 s on 8 vCPUs (AMD EPYC).", "PBEsol relaxation and search for lower states, in the DFT code (181 atoms): 441 s on 8 vCPUs (Intel Xeon).", "PBEsol saddle search and search for lower states, in the DFT code (181 atoms): 312 s on 8 vCPUs (AMD EPYC 9755)."]}